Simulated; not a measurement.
{"formula": "La2O3", "space_group": "P-3m1", "property": "the elastic constants, and the bulk, shear and Young's moduli", "method": {"name": "small strains, starting from the crystal as relaxed in LAK", "program": "VASP 6.6.1", "run_in": "LAK", "as_run": ["VASP strained the relaxed crystal, in LAK."], "by_quantity": ["bulk modulus: LAK, Hill's mean"], "in_general": "The cell is strained slightly along each independent direction, its atoms are relaxed, and the elastic constants are read from the stresses, in the ground state's own method and magnetic order. The moduli are Hill's means for a dense polycrystal at 0 K. They say how a perfect crystal gives at first, and nothing of when it yields or breaks. Our DFT code, VASP or ABINIT gives the forces and stresses, and our own scripts fit the constants to them. Outside our DFT code they also relax the atoms, and they correct VASP's stress for its cutoff."}, "notes": ["VASP strained the relaxed crystal, in LAK."], "caution": "Some of these results are doubtful; see the notes after them.", "structure": {"cell": {"a": 3.959, "c": 6.257}, "sites": [["La", "2d", "1/3", "2/3", 0.2477], ["O", "1a", 0, 0, 0], ["O", "2d", "1/3", "2/3", 0.6456]], "relaxed_in": "LAK", "starting_structure": "a calculated one from the Materials Project"}, "values": {"bulk_modulus_in_GPa": 118, "shear_modulus_in_GPa": 40, "Young's_modulus_in_GPa": 107}, "notes_on_the_results": {"notes": ["Elastic constants in GPa (atoms relaxed under strains of about 1%, x along a and y in the plane of a and b): C₁₁ = 203, C₁₂ = 119, C₁₃ = 82.1, C₃₃ = 133, C₄₄ = 58.6, C₁₄ = 32.5.", "A polycrystal, by Hill's mean: bulk modulus 118 GPa, shear modulus 39.5 GPa, Young's modulus 107 GPa, Poisson's ratio 0.35. The crystal is so anisotropic that the mean is only a rough guide, since Reuss's and Voigt's bounds put the shear modulus between 30.0 and 49.0 GPa."]}, "run_times": {"this_calculation": ["The learned potential PET-OMat, finite-difference Hessian to precondition DFT's relaxation, 4 runs (5 atoms): 9 to 10 s each on 4 vCPUs (AMD EPYC), summing to 38 s.", "VASP, LAK relaxation in a fixed cell for the elastic constants, 4 runs (5 atoms, 288 k-points, 3 steps): 2.1 to 3.2 min each on 16 vCPUs (AMD EPYC), summing to 9.8 min.", "Together these used 2.6 vCPU-hours."]}}